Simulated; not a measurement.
{"formula": "BaMgAgAl2", "space_group": "Imm2", "property": "magnetic ground state among collinear orders", "method": {"name": "r²SCAN", "program": "dft", "known_error": "On metals with no moment on V to Ni or in an f shell in our tests, it told rightly whether a magnet has a net moment or is an antiferromagnet in 4 of 7, gave moments to 7 of 18 that have no magnetic order, and made weak magnets' moments several times too large. Its competing phases and elements may have used any of our builds. Put on one zero, their energies agreed within 0.13 meV per atom in nine of ten, but about one magnetic run in fifty ended in another state."}, "notes": ["The moments are spins alone, and a site's is that within a sphere whose radius is about 0.4 of its atom's shortest bond.", "This is the lowest state found from two collinear starts."], "caution": "Some of these results are doubtful; see the notes after them.", "values": {"magnetic_order": "ferromagnetic", "kind_of_order_is_decided_in_this_method": false, "net_moment_μB_per_formula_unit": 0.3, "magnetisation_T": 0.028, "site_moments_μB": {"Ba": 0.04, "Mg": 0.03}, "spin_polarisation_at_fermi_level_percent": -4}, "structure": {"cell": {"a": 4.551, "b": 4.71, "c": 11.688}, "sites": [["Ba", "2a", 0, 0, 0], ["Mg", "2b", 0, 0.5, 0.2516], ["Ag", "2a", 0, 0, 0.6173], ["Al", "2a", 0, 0, 0.3836], ["Al", "2b", 0, 0.5, 0.7513]], "relaxed_in": "r²SCAN", "starting_structure": "a calculated one from the Alexandria database"}, "ground_state": {"method": "r²SCAN", "program": "dft", "energy_above_hull_meV_per_atom": 36}, "notes_on_the_results": {"notes": ["The polarisation is averaged over about 0.1 eV, and is negative since it favours the minority spin.", "The magnetic order is undecided, since no order with opposed spins was tried. The values are for parallel spins. DFT often gives a metal weak moments that the real one lacks, so this one's may not be real."]}}